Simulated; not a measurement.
{"formula": "NaZnP", "space_group": "P4/nmm", "property": "doping limits", "method": {"name": "r²SCAN supercells of the charged native defects, at one k-point, corrected for their size, and set against HSE06's band edges", "program": "VASP 6.6.1, with our DFT code for the band edges and the permittivity, and pydefect 0.10.1 for the correction", "known_error": "Where two crystals' limits differed by 0.75 eV or more, the one with the lower value had reached the higher measured carrier density in 26 of 26 p-type pairs, mostly against three oxides, and 36 of 47 n-type ones, and in wide gaps the limits can be too hopeful by 0.7 eV or more."}, "notes": ["The limits are from vacancies of Na, Zn and P; interstitial Na, Zn and P; the antisites P on Na, P on Zn, Na on P, Zn on P, Zn on Na and Na on Zn. Net charges are in brackets, with any spin. With its electrons paired, each is taken at its usual charges, or, if it has none, at growing charges of both signs, up to one that is too great for it, and beyond 4 only as far as its ions' full charges lead. Unpaired electrons are tried where one of those states has a level for them. A listed state needn't be the defect's stable one anywhere in the gap, and at a high charge may include carriers that the host traps beside it. The supercell has 48 atoms, and its images lie 10.6 Å apart. There, at one mean-value k-point, away from Γ, VASP relaxed 88 defect structures with PBEsol, and then, with r²SCAN, each defect's best at each charge that it held. A relaxation stops, often at its first step in the second functional, once it is predicted to gain under 4 meV more in the first or 8 meV in the second, and that gain is counted. One that runs out of steps may have up to 50 meV left. The size correction (after Kumagai and Oba) uses a static permittivity of 10.8 to 18.2 by axis.", "A limit is the Fermi level at which the first of these native defects costs nothing, and says nothing of whether a dopant dissolves or is shallow.", "The remaining notes are on the crystal's structure and ground state.", "A real form can lie above another if it is made at high pressure or temperature. DFT can also misrank two forms, as r²SCAN puts rutile above anatase, and hcp Co above bcc.", "The gap in r²SCAN is typically 20 to 30% too narrow, by our tests."], "caution": "The crystal's structure or ground state is in some doubt; see the notes after the results.", "values": {"host_band_gap_eV": 1.77, "p_type_limit_above_valence_band_eV": -0.61, "n_type_limit_below_conduction_band_eV": 0.46, "growth_for_these_limits": "the best for each doping"}, "structure": {"origin_choice": 2, "cell": {"a": 4.03, "c": 6.864}, "sites": [["Na", "2c", 0.25, 0.25, 0.3552], ["Zn", "2a", 0.75, 0.25, 0], ["P", "2c", 0.25, 0.25, 0.7886]], "relaxed_in": "r²SCAN", "starting_structure": "a calculated one from the Materials Project"}, "ground_state": {"method": "r²SCAN", "program": "our DFT code", "energy_above_hull_meV_per_atom": 21, "magnetic_order": "none"}, "notes_on_the_results": {"notes": ["Aligned by the mean electrostatic potential, HSE06's valence-band top lies 0.28 eV below r²SCAN's, and its conduction-band bottom 0.27 eV above r²SCAN's, whose gap is 1.21 eV with the supercell's settings. The chemical potentials are bounded by the crystal's competing phases, calculated in our DFT code with r²SCAN at 0 K. Any lower form of its own formula is ignored.", "p-type limit: −0.61 eV, counted from the valence-band top into the gap, and so inside the band. Only with the Fermi level there would the P vacancy (3+) and P on Zn (3+) cost nothing. This is in the growth that favours p-type doping most, with chemical potentials, counted from the elements at 0 K, of −0.94 eV for Na, −0.24 eV for Zn and −0.41 eV for P, in equilibrium with solid NaZn₄P₃ (structure by analogy). The limit depends on how stable solid NaZn₄P₃ really is, for which only a predicted structure was used.", "In that growth, with the Fermi level at the valence-band top, the formation energies, in the order in which the donors would pin it, are 1.82 eV for the P vacancy (3+), 1.82 eV for P on Zn (3+), 0.79 eV for Zn on Na (+), 1.61 eV for the P vacancy (2+, spin 1/2), 1.72 eV for interstitial Zn (2+), 2.68 eV for Zn on P (3+), 4.01 eV for Na on P (4+), 2.13 eV for P on Zn (2+, spin 1/2), 2.18 eV for interstitial P (2+, spin 1/2), 3.36 eV for interstitial P (3+), 3.43 eV for Na on P (3+, spin 1/2), 2.39 eV for P on Na (2+), 2.51 eV for Zn on P (2+, spin 1/2), 1.35 eV for interstitial Na (+), 3.06 eV for Na on P (2+), 1.58 eV for the P vacancy (+), 2.03 eV for interstitial P (+), 2.09 eV for P on Na (+, spin 1/2), 2.28 eV for interstitial Zn (+, spin 1/2), 2.53 eV for P on Zn (+), 2.56 eV for Zn on P (+) and 3.88 eV for Na on P (+, spin 1/2). Where a defect costs more at a greater charge, by these energies it never takes that charge with the Fermi level in the gap. Around the P vacancy (3+), its 4 nearest Zn (at first 2.48 Å away) move about 0.3 Å outwards, and its 5 nearest Na (at first 2.97 to 3.02 Å away) move about 0.15 Å outwards.", "n-type limit: 0.46 eV, counted from the conduction-band bottom into the gap. With the Fermi level there, the Na vacancy (−) and the Zn vacancy (2−) cost nothing. This is in the growth that favours n-type doping most, with chemical potentials, counted from the elements at 0 K, of −0.67 eV for Na, −0.05 eV for Zn and −0.88 eV for P, in equilibrium with solid NaZn₁₃ from the Materials Project.", "In that growth, with the Fermi level at the conduction-band bottom, the formation energies, in the order in which the acceptors would pin it, are −0.46 eV for the Na vacancy (−), −0.92 eV for the Zn vacancy (2−), −0.01 eV for Na on Zn (−), 1.07 eV for Zn on P (3−), 1.66 eV for P on Na (4−), 1.61 eV for P on Na (3−, spin 1/2), 1.19 eV for Zn on P (2−, spin 1/2), 1.21 eV for P on Na (2−), 2.07 eV for the P vacancy (3−), 3.11 eV for the P vacancy (4−, spin 1/2), 2.01 eV for the P vacancy (2−, spin 1/2), 3.98 eV for Na on P (3−, spin 1/2), 5.43 eV for Na on P (4−), 1.63 eV for Zn on P (−, spin 1), 1.87 eV for P on Na (−, spin 1/2), 3.75 eV for Na on P (2−), 1.91 eV for the P vacancy (−), 2.11 eV for interstitial P (−) and 3.88 eV for Na on P (−, spin 1/2). Where a defect costs more at a greater charge, by these energies it never takes that charge with the Fermi level in the gap. Around the Na vacancy (−), its 5 nearest P (at first 2.97 to 3.02 Å away) move about 0.05 Å outwards, its 4 nearest Zn (at first 3.16 Å away) move about 0.05 Å inwards, and its 4 nearest Na (at first 3.47 Å away) move about 0.15 Å inwards.", "P on Na (4+), P on Na (3+), Zn on P (5+) and Zn on P (4+) are left out, since each doesn't hold that charge here, and takes electrons from the valence band or from distant atoms. Interstitial P (3−) and interstitial P (2−) are left out, since each doesn't hold that charge here, and gives electrons to the conduction band or to distant atoms. Whether a defect holds a charge was tested only in PBEsol or r²SCAN, so a state that is left out might be held with the Fermi level between r²SCAN's band edge and HSE06's. The p-type limit lies beyond r²SCAN's own band edge, so such a state could pin the Fermi level sooner. A hole or an electron in a wide orbital that is made of a band's own states is taken to move with that band's edge from r²SCAN to HSE06. The formation energies above include that change, which is 0.56 eV for interstitial P (3+), 0.27 eV for the P vacancy (4−, spin 1/2) and 0.55 eV for Na on P (4−).", "The remaining notes are on the crystal's structure and ground state.", "The crystal lies 21 meV per atom above another structure of this formula, one built by analogy with a form of KZnP, in space group P6_3/mmc."]}, "run_times": {"this_property": ["Our DFT code, r²SCAN single point (6 atoms, 96 k-points): 4 s on 4 vCPUs (AMD EPYC).", "Our DFT code, HSE06 single point with band energies (6 atoms, 128 k-points, bands at 3 k-points): 28 s on 16 vCPUs (AMD EPYC).", "Our DFT code, r²SCAN single point with band energies (6 atoms, 245 k-points, bands at 4 k-points): 4 s on 4 vCPUs (AMD EPYC).", "Our DFT code, r²SCAN DFPT Γ-point phonons, permittivity and Born charges with their ground state (6 atoms, 192 k-points, 1,352-point k-mesh for the density and further k-points of its own for the field's response): 36 s on 16 vCPUs (Intel Xeon).", "pydefect, finite-size charge corrections, 132 runs: 2 to 3 s each on 4 vCPUs, summing to 5.7 min.", "Its runs, timed or not, include those on the perfect crystal, and any on an element, but not those behind its hull of competing phases."]}}